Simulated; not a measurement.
{"formula": "Ba2Au6ZnAl", "space_group": "R-3m", "property": "optical response and colour of a metal", "method": {"name": "r²SCAN", "program": "dft", "known_error": "In our tests on 21 metals, its reflectance near 633 nm missed the measured one by 4 percentage points in the median, but by 19 to 28 in copper, TiN and AuAl₂, and in an earlier test by 38 in VN."}, "notes": ["The spectrum is that of independent particles, without local fields or spin–orbit coupling. The free electrons' damping isn't calculated, but taken as 0.1 eV. The transitions between bands are smeared by 0.1 eV, and their lifetimes, which would smooth peaks and dips, are left out.", "A reflectance is a flat surface's at normal incidence, and the colour is that of its mirror reflection in daylight. They and ε are means over polarisations. The film is free-standing and has that mean ε, and the sunlight is AM1.5G. The sphere is far smaller than the wavelength, and a value for a range is a mean over photon energy. The dip is the lowest clear local minimum from 390 to 750 nm, and its place is only rough.", "r²SCAN puts the filled d bands of Au too high, so any transitions from them begin too low, in a true metal by some tenths of an eV.", "The lowest plasmon is taken as the first energy at which ε₁ rises through zero with an ε₂ under 2, or under 5 if that zero is sharp. The strongest peak of energy loss can lie far higher. Over 8 eV ε₁ often grazes zero, so the plasmon can be many eV wide, and another zero could have counted. Its energy hasn't been tested against measurement."], "structure": {"cell": {"a": 6.86, "c": 17.914}, "sites": [["Ba", "6c", 0, 0, 0.2821], ["Au", "18h", 0.1399, 0.8601, 0.1105], ["Zn", "3a", 0, 0, 0], ["Al", "3b", 0, 0, 0.5]], "relaxed_in": "r²SCAN", "starting_structure": "a calculated one from the Alexandria database"}, "values": {"unscreened_plasma_energy_of_free_electrons_eV": 4.13, "least_unscreened_plasma_energy_over_polarisations_eV": 3.31, "polarisation_of_plasmon_and_onset": "across c", "lowest_plasmon_eV": 9.1, "interband_onset_eV": null, "reflectance_percent": {"450 nm": 59, "550 nm": 56, "633 nm": 59, "650 nm": 60}, "permittivity_at_633_nm": {"ε1": -5.9, "ε2": 15}, "dip_in_reflectance": {"wavelength_nm": 570, "reflectance_percent": 53}, "interband_ε2": {"0.5 eV": 37, "0.75 eV": 37, "1 eV": 34, "1.25 eV": 29, "1.5 eV": 20, "2 eV": 14, "3 eV": 5.9, "5 eV": 4.8}, "plasmonic_quality_−ε1/ε2_at_633_nm": 0.4, "colour_CIELAB": {"L*": 80, "a*": -2, "b*": -1, "C*": 3}, "sunlight_absorbed_by_an_opaque_piece_percent": 39, "daylight_through_a_10_nm_film_percent": 29, "width_of_hyperbolic_range_eV": 0.0, "absorption_of_a_small_sphere_in_water_um2_per_um3": {"400 to 700 nm": 25, "700 to 1350 nm": 5.7}, "mean_interband_ε2_from_800_to_2500_nm": 31}, "ground_state": {"method": "r²SCAN", "program": "dft", "energy_above_hull_meV_per_atom": 53, "magnetic_order": "none"}, "notes_on_the_results": {"notes": ["The free electrons' plasma energy is 4.13 eV (4.5 across c and 3.3 along c). The plasmon is given for light polarised across c, where the crystal conducts best. That polarisation's ε₁ first rises through zero at 7.12 eV, but with an ε₂ of 2.5 that is too damped to count as a plasmon. With such a loss a zero counts only if its width is under a fifth of its energy, and this one's width is 5.99 eV. The lowest zero that is sharp, or has little loss, is the plasmon at 9.10 eV.", "For light polarised across c, the ε₂ of the transitions between bands is already over 1 at 0.3 eV, the lowest energy that is looked at, so no onset is given. A clear window, in which it stays under 1 just above the plasmon, is looked for only where the plasmon lies under 5 eV.", "At 633 nm, depending on the polarisation, it reflects 61% across c and 53% along c, a contrast of 9 points by the unrounded values.", "The absorption of a small sphere of it in water has no strong, clear peak between 0.5 and 5 eV, but rises to 88 μm² per μm³ by 5 eV. The sphere's plasmon needs ε₁ near −3.5 and a small ε₂.", "From 7.12 eV to 8 eV, the highest that is looked at, ε₁ is negative for one polarisation and positive for another, and that is the widest of several such stretches. But to count as hyperbolic it has to be larger in size than ε₂ in both, and no such range is 0.05 eV wide. Within that stretch it comes nearest at 7.80 eV, where ε is 0.22 + 2.5i across c and −0.28 + 2.9i along c."]}, "run_times": {"this_property": ["r²SCAN single point with independent-particle optics (10 atoms, 320 k-points, 154 bands, k·p interpolation between the k-points): 1.7 min on 4 vCPUs (AMD EPYC)."]}}